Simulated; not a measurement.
{"formula": "Bi12FeO20", "space_group": "I222", "property": "phonon spectrum", "method": {"name": "harmonic phonons by finite displacements in r²SCAN+U", "program": "The DFT code for the forces and phonopy 4.13 for the dynamical matrices, with our own scripts for the force constants, their interpolation and the sums", "known_error": "In our tests of r²SCAN on magnetic insulators, mostly with a U, the highest optical frequency at Γ, without any longitudinal shift, was typically 1% from the measured one and at worst 35% (17 crystals), and the entropy, which lacks the spins' part, up to 22% too low (4). Those tests had phonopy's usual interpolation, and not this one, which hasn't been tested against measurement. It's least sure for the softest sound waves, which it can make too stiff or too soft, and so for the displacements, above all in layers, chains or molecules."}, "notes": ["The force constants are from frozen waves at 5 distinct wavevectors, on a superlattice that is at least 17 Å across.", "The LO–TO splitting is from Born charges and ε∞ found by perturbation theory with PBEsol+U, on the crystal as relaxed in PBEsol+U, with a U of 3.5 eV on Fe, so the longitudinal modes and the highest frequency are less sure than the rest.", "The optical frequencies at Γ are without the shift of the longitudinal modes.", "The sums over the modes are given whether or not the crystal survives to each temperature, and leave out anharmonicity, thermal expansion and the spins' part.", "An instability between the calculated wavevectors could be missed, as could a weak one to a uniform strain.", "The Debye temperature is that of a Debye spectrum with the same mean frequency, and can lie far from the usual one, which rests on the sound waves.", "Wavevectors q are in the reciprocal axes of the conventional cell.", "The vibrations are calculated without spin–orbit coupling, which can shift them with such heavy atoms.", "The remaining notes are on the crystal's structure and ground state.", "In our tests on oxides, the gap in r²SCAN with a U missed measured ones by 0.5 eV on average, and was about as often too wide as too narrow.", "r²SCAN+U can choose the wrong magnetic order, or give one to a crystal that really has none.", "With a U, an order of the d orbitals can distort a crystal far more than it really does."], "caution": "Some of these results are doubtful; see the notes after them.", "values": {"has_imaginary_modes": false, "highest_frequency_cm-1": 652, "optical_frequencies_at_gamma_cm-1": [36, 39, 44, 45, 50, 51, 52, 54, 55, 62, 66, 67, 78, 81, 83, 84, 85, 87, 91, 98, 99, 100, 101, 106, 109, 111, 112, 117, 118, 124, 126, 128, 129, 130, 132, 145, 157, 158, 163, 166, 188, 190, 191, 196, 200, 203, 215, 220, 223, 232, 236, 249, 270, 271, 271, 277, 279, 288, 289, 299, 301, 301, 313, 322, 352, 354, 356, 365, 367, 369, 376, 378, 449, 455, 455, 457, 457, 478, 488, 490, 520, 523, 527, 539, 542, 548, 552, 577, 581, 588, 615, 620, 626, 630, 634, 635], "highest_longitudinal_frequency_at_gamma_cm-1": 641, "frequencies_at_zone_boundary_cm-1": {"q = (0, 0, 1)": [21, 28, 30, 37, 40, 41, 48, 50, 53, 56, 59, 62, 65, 66, 76, 77, 78, 82, 90, 92, 92, 94, 96, 99, 101, 102, 108, 108, 109, 115, 116, 118, 119, 121, 125, 126, 126, 128, 133, 138, 142, 144, 180, 184, 186, 197, 199, 205, 205, 211, 225, 228, 247, 247, 252, 270, 271, 276, 281, 282, 284, 288, 319, 331, 333, 336, 337, 338, 349, 350, 357, 365, 371, 381, 393, 439, 442, 446, 466, 467, 477, 490, 496, 516, 516, 519, 553, 553, 555, 586, 596, 602, 609, 610, 611, 616, 622, 626, 652], "q = (1/2, 1/2, 0)": [30, 31, 35, 36, 42, 46, 48, 49, 50, 54, 59, 63, 63, 70, 71, 71, 78, 80, 81, 83, 92, 97, 99, 100, 102, 105, 107, 108, 115, 116, 117, 118, 123, 123, 126, 128, 131, 135, 141, 146, 148, 160, 170, 176, 180, 186, 199, 209, 216, 221, 229, 232, 237, 246, 246, 249, 266, 267, 279, 286, 299, 300, 307, 307, 311, 331, 336, 343, 348, 360, 363, 372, 373, 383, 384, 446, 448, 460, 464, 468, 477, 483, 491, 524, 530, 539, 541, 554, 570, 577, 578, 591, 601, 609, 615, 628, 629, 632, 641], "q = (1/2, 0, 1/2)": [31, 34, 34, 37, 42, 46, 47, 49, 50, 51, 58, 63, 63, 71, 72, 73, 77, 79, 80, 88, 89, 95, 96, 101, 105, 106, 107, 109, 112, 116, 116, 117, 122, 123, 126, 127, 129, 136, 138, 147, 150, 162, 175, 176, 186, 187, 196, 203, 220, 222, 232, 238, 240, 241, 248, 254, 261, 266, 276, 283, 285, 304, 310, 315, 319, 326, 339, 341, 343, 357, 360, 369, 377, 382, 386, 443, 452, 458, 461, 470, 475, 487, 495, 521, 532, 539, 539, 547, 572, 573, 585, 592, 592, 612, 619, 626, 629, 631, 646], "q = (0, 1/2, 1/2)": [33, 33, 37, 40, 42, 46, 47, 49, 50, 52, 57, 62, 66, 69, 70, 71, 77, 79, 81, 81, 87, 89, 98, 100, 102, 103, 108, 111, 112, 117, 118, 120, 121, 124, 126, 128, 131, 137, 139, 148, 150, 161, 172, 174, 190, 191, 200, 205, 208, 223, 223, 238, 242, 245, 248, 252, 260, 271, 278, 284, 289, 300, 311, 315, 318, 326, 327, 347, 351, 358, 363, 364, 376, 383, 383, 449, 452, 455, 461, 464, 476, 482, 498, 528, 530, 536, 542, 558, 563, 577, 580, 591, 596, 611, 616, 622, 631, 637, 645]}, "dispersion_cm-1": {"(ζ, 0, 0)": {"ζ = 0": [0, 0, 0, 36, 44, 44, 50, 51, 52, 53, 54, 55, 62, 66, 67, 78, 81, "…", 621, 626, 630, 634, 635], "ζ = 1/2*": [23, 25, 31, 32, 43, 45, 46, 48, 51, 52, 59, 61, 61, 66, 73, "…", 616, 619, 627, 634, 643], "ζ = 1": [21, 28, 30, 37, 40, 41, 48, 49, 53, 56, 59, 62, 65, 66, 76, "…", 611, 616, 622, 626, 652]}, "(0, ζ, 0)": {"ζ = 0": [0, 0, 0, 36, 39, 45, 48, 50, 51, 52, 54, 56, 62, 66, 67, 78, 83, "…", 620, 626, 634, 635, 636], "ζ = 1/2*": [22, 26, 36, 38, 44, 45, 47, 48, 50, 50, 56, 62, 62, 63, 72, "…", 612, 624, 631, 631, 645], "ζ = 1": [21, 28, 30, 37, 40, 41, 48, 49, 53, 56, 59, 62, 65, 66, 76, "…", 611, 616, 622, 626, 652]}, "(0, 0, ζ)": {"ζ = 0": [0, 0, 0, 39, 42, 44, 45, 50, 52, 54, 55, 55, 62, 66, 67, 79, 81, "…", 620, 626, 630, 634, 641], "ζ = 1/2*": [23, 23, 35, 38, 42, 45, 47, 50, 51, 52, 58, 60, 61, 65, 72, "…", 619, 622, 624, 629, 650], "ζ = 1": [21, 28, 30, 37, 40, 41, 48, 49, 53, 56, 59, 62, 65, 66, 76, "…", 611, 616, 622, 626, 652]}}, "density_of_states": {"bin_width_cm-1": 40, "percent_of_modes": [4, 13, 15, 10, 5, 6, 7, 5, 6, 5, 0, 6, 2, 5, 4, 6, 1]}, "mean_frequency_cm-1": 263, "mean_frequency_by_element_cm-1": {"Bi": 103, "Fe": 291, "O": 358}, "debye_temperature_of_the_mean_frequency_K": 505, "widest_gap_cm-1": 41, "branch_groups": [{"branches": 75, "range_cm-1": [0, 394], "kinetic_energy_percent": {"O": 50, "Bi": 47}}, {"branches": 8, "range_cm-1": [435, 498], "kinetic_energy_percent": {"O": 96}}, {"branches": 16, "range_cm-1": [516, 652], "kinetic_energy_percent": {"O": 92}}], "zero_point_energy_meV_per_atom": 49.0, "vibrational_free_energy_meV_per_atom": {"50 K": 48, "100 K": 44, "200 K": 27, "298 K": 2, "600 K": -116, "1000 K": -330}, "vibrational_entropy_J_per_K_mol_atoms": {"50 K": 4.4, "100 K": 10.8, "200 K": 21.2, "298 K": 29.0, "600 K": 44.9, "1000 K": 57.2}, "isochoric_heat_capacity_J_per_K_mol_atoms": {"50 K": 6.7, "100 K": 12.0, "200 K": 18.1, "298 K": 21.0, "600 K": 23.8, "1000 K": 24.5}, "isochoric_specific_heat_at_298_K_J_per_g_K": 0.241, "mean_on_site_force_constant_N_per_m": {"Bi": 218, "Fe": 407, "O": 147}, "rms_displacement_along_one_axis_at_298_K_Å": {"Bi": 0.098, "Fe": 0.087, "O": 0.115}, "rms_displacement_along_one_axis_at_0_K_Å": {"Bi": 0.034, "Fe": 0.042, "O": 0.064}, "rms_displacement_by_axis_at_298_K_Å": {"Bi": {"a": 0.097, "b": 0.098, "c": 0.098}, "Fe": {"a": 0.092, "b": 0.085, "c": 0.085}, "O": {"a": 0.118, "b": 0.114, "c": 0.112}}}, "structure": {"cell": {"a": 10.168, "b": 10.181, "c": 10.26}, "sites": [["Bi", "8k", 0.0177, 0.1761, 0.6811], ["Bi", "8k", 0.1752, 0.3183, 0.9825], ["Bi", "8k", 0.1805, 0.4829, 0.322], ["Fe", "2a", 0, 0, 0], ["O", "8k", 0.0112, 0.3688, 0.2558], ["O", "8k", 0.0864, 0.1103, 0.1078], ["O", "8k", 0.136, 0.2518, 0.5123], ["O", "8k", 0.1959, 0.1969, 0.8031], ["O", "8k", 0.2469, 0.4894, 0.8675]], "relaxed_in": "r²SCAN+U (U = 2.5 eV on Fe)", "starting_structure": "a guess, made by putting other elements into another crystal's structure, and relaxing or resizing it with learned potentials"}, "ground_state": {"method": "r²SCAN+U", "program": "dft", "energy_above_hull_meV_per_atom": 18, "magnetic_order": "ferromagnetic", "kind_of_order_is_decided_in_this_method": false}, "notes_on_the_results": {"notes": ["For the interpolation, each force constant, apart from the dipoles' part, which is summed by Ewald's method, is shared among its pair's periodic images, with weights that fall as the seventh power of their distance, and the shares are then adjusted to meet Born and Huang's conditions of rotational invariance and zero stress. That leaves the modes at the superlattice's own wavevectors as they were calculated.", "The zone's boundary is listed only where a wave doubles the cell. The softest mode there has 94% of its kinetic energy on Bi. Bi moves furthest.", "The forces are those of its calculated ferromagnetic order at 0 K.", "Its d or f orbitals are ordered, and how its modes split depends on which of their states the search found.", "The dispersion's lines are in the reciprocal axes of the conventional cell, and run from Γ up to the wave that doubles the primitive cell. A point with * is interpolated, which is least sure for the lowest branches, and can make a real mode imaginary, or an imaginary one real. At ζ = 0 the longitudinal modes have their shift for that direction. Only the lowest and the highest modes are listed, and … stands for the rest.", "The remaining notes are on the crystal's structure and ground state.", "The crystal's relaxation began in space group I23 with 33 atoms in the primitive cell, and didn't keep that symmetry.", "The magnetic order is undecided, since the lowest states are too close to rank with confidence. The spins lie 8.8 Å or more apart and hardly couple, so they would be paramagnetic at all but the lowest temperatures.", "The gap depends on the order: in r²SCAN+U and on the same k-points, another state, with opposed spins and no net moment, has a gap that is 0.06 eV wider.", "The ground state's band edges weren't searched for again with spin–orbit coupling, so its gap with that may be too wide."]}, "run_times": {"this_property": ["r²SCAN+U single point, 226 runs (spin-polarised): from 2.2 min (33 atoms, 128 k-points) to 20 min (66 atoms, 64 k-points) on 16 vCPUs, summing to 32 h.", "PBEsol+U single point, 2 runs (33 atoms, 3×3×3 k-mesh, spin-polarised): 50 to 63 s each on 4 vCPUs (AMD EPYC).", "PBEsol+U single point, 2 runs (33 atoms, spin-polarised): 35 s (72 k-points) and 56 s (128 k-points) on 16 vCPUs (AMD EPYC).", "PBEsol+U search for the lowest filling of the orbitals (33 atoms, 4 k-points, spin-polarised, light settings): 25 s on 4 vCPUs (AMD EPYC).", "PBEsol+U relaxation (33 atoms, 32 k-points, spin-polarised, 7 steps): 52 s on 16 vCPUs (AMD EPYC).", "PBEsol+U single point with band energies, 3 runs (33 atoms, 72 k-points, spin-polarised): from 39 s (bands at 13 k-points) to 78 s (bands at 51 k-points) on 16 vCPUs (AMD EPYC), summing to 2.9 min.", "PBEsol+U DFPT permittivity and Born charges with their ground state (33 atoms, 72 k-points, 192-point k-mesh for the field's response in a reduced basis, spin-polarised): 24 min on 32 vCPUs (AMD EPYC).", "phonopy, phonon spectrum and thermal properties from given force constants (33 atoms): 10 s on 4 vCPUs (AMD EPYC).", "phonopy, phonon spectrum and thermal properties from given force constants (33 atoms): 84 s on 1 vCPU (Intel Xeon).", "phonopy, phonon density of states from given force constants (33 atoms): 20 s on 1 vCPU (Intel Xeon).", "phonopy, phonon dispersion from given force constants (33 atoms): 2 s on 1 vCPU (Intel Xeon).", "Together these used 523 vCPU-hours."]}}